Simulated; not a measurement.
{"formula": "KNaCd2Br6", "space_group": "R3", "property": "refractive index and optical absorption", "method": {"name": "r²SCAN+rVV10 by independent particles, moved to HSE06's gap, without excitons, local fields, phonons or spin–orbit coupling", "program": "dft", "known_error": "In our tests on 54 crystals with direct gaps over 1.2 eV, it missed the refractive index measured below the gap by 3% on average, while Abbe numbers were about a quarter too high, and absorption near the edge was often only half the measured."}, "notes": ["The onsets share the error of HSE06's gap. In our tests on 31 oxides and halides of Zn, Cd, Ga, In, Ge, Sn or Sb, HSE06's gap was nearly always narrower than the measured one, by 0.55 eV on average.", "The remaining notes are on the crystal's structure and ground state.", "The gap of a halide in r²SCAN+rVV10 is typically 25 to 35% too narrow, by our tests."], "values": {"refractive_index_at_long_wavelengths": 1.9, "electronic_permittivity": 3.6, "refractive_index_at_589_nm": 1.96, "refractive_index_at_589_nm_by_polarisation": {"across c": 1.96, "along c": 1.97}, "birefringence_at_long_wavelengths": 0.003, "birefringence_at_589_nm": 0.002, "abbe_number": 17, "onset_of_direct_absorption_at_1_per_μm_eV": 3.24, "onset_above_band_gap_eV": 0.21, "onset_of_direct_absorption_at_10_per_μm_eV": 3.96, "direct_absorption_at_589_nm_per_μm": 0, "efficiency_of_an_ideal_solar_cell_0.5_μm_thick_by_direct_absorption_percent": 2.4}, "structure": {"cell": {"a": 7.432, "c": 18.813}, "sites": [["K", "3a", 0, 0, 0], ["Na", "3a", 0, 0, 0.4803], ["Cd", "3a", 0, 0, 0.2741], ["Cd", "3a", 0, 0, 0.7809], ["Br", "9b", 0.0062, 0.381, 0.5343], ["Br", "9b", 0.0109, 0.5942, 0.0363]], "relaxed_in": "r²SCAN+rVV10", "starting_structure": "a calculated one from the Alexandria database"}, "ground_state": {"method": "r²SCAN+rVV10", "program": "dft", "energy_above_hull_meV_per_atom": 57, "magnetic_order": "none"}, "notes_on_the_results": {"notes": ["Every transition is moved up by 0.53 eV, which makes the least direct gap 3.07 eV, as in HSE06. The band gap in HSE06 is 3.04 eV, and without phonons nothing is absorbed between the two.", "The transition across r²SCAN+rVV10's least direct gap, at Γ, is forbidden or nearly so: its Kane energy 2|p|²/m is under 0.01 eV. The first transition at that point whose mean Kane energy is 1 eV or more lies 0.14 eV higher.", "Some polarisation reaches 1 per μm at 3.21 eV, and at 3.33 eV all of them do, a spread of 0.12 eV. By axis, it is first reached at 3.33 eV across c and 3.21 eV along c.", "Up to 10 eV, the mean ε₂, smoothed by 0.1 eV, has a peak of 4.6 at 7.8 eV.", "Sunlight (AM1.5G) offers 1.7 mA/cm² above the band gap of 3.04 eV, of which a film 500 nm thick on a mirror, with no reflection at its front, absorbs 1.0. With only the radiative loss of a perfect absorber with that gap, a film's efficiency would be 2.4%."]}, "run_times": {"this_property": ["HSE06 single point with band energies (10 atoms, 3×3×3 k-mesh, bands at 4 k-points): 23 s on 16 vCPUs (Intel Xeon).", "r²SCAN+rVV10 single point with independent-particle optics (10 atoms, 4×4×4 k-mesh, 103 bands, k·p interpolation between the k-points): 52 s on 4 vCPUs (Intel Xeon).", "r²SCAN+rVV10 single point with independent-particle optics (10 atoms, 4×4×4 k-mesh, 1 k-point for the optics, 23 empty bands): 45 s on 4 vCPUs (Intel Xeon).", "Together these used 13 vCPU-minutes."]}}